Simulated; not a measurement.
{"formula": "K6ZnBi5", "space_group": "Pmmn", "property": "plasma frequency and Fermi velocity", "method": {"name": "r²SCAN+rVV10", "program": "The DFT code and BoltzTraP2 26.3.1", "known_error": "In our tests on 28 metals, its plasma frequencies missed the measured ones by 13% in the median and were mostly too high, most of all in the magnets Fe and FeSn, at 1.7 and 2.6 times the measured."}, "notes": ["BoltzTraP2 interpolated the bands from 120 irreducible k-points. The sums over the Fermi surface are at 300 K, without spin–orbit coupling. The plasma frequency is Drude's, unscreened. All electrons are taken to have one mean free path λ, which isn't calculated. Correlations that make electrons heavier are left out."], "caution": "Some of these results are doubtful; see the notes after them.", "structure": {"origin_choice": 2, "cell": {"a": 5.477, "b": 15.207, "c": 11.477}, "sites": [["K", "2a", 0.25, 0.25, 0.1072], ["K", "2a", 0.25, 0.25, 0.7532], ["K", "4e", 0.25, 0.1181, 0.4393], ["K", "4e", 0.25, 0.518, 0.8153], ["Zn", "2b", 0.25, 0.75, 0.4615], ["Bi", "2b", 0.25, 0.75, 0.6927], ["Bi", "4e", 0.25, 0.6016, 0.3316], ["Bi", "4e", 0.25, 0.6504, 0.0812]], "relaxed_in": "r²SCAN+rVV10", "starting_structure": "a calculated one from the Materials Project"}, "values": {"plasma_frequency_eV": 1.09, "rms_fermi_velocity_1e5_m_per_s": 2.91, "resistivity_times_mean_free_path_1e-16_ohm_m2": 141, "lowest_plasma_frequency_eV": 0.13, "highest_plasma_frequency_eV": 1.88, "resistivity_times_mean_free_path_along_best_axis_1e-16_ohm_m2": 47.8, "resistivity_times_mean_free_path_along_worst_axis_1e-16_ohm_m2": null}, "ground_state": {"method": "r²SCAN+rVV10", "program": "dft", "energy_above_hull_meV_per_atom": 0, "magnetic_order": "none"}, "notes_on_the_results": {"notes": ["The plasma frequency is 1.88 eV along a, 0.19 along b and 0.13 along c, with a root mean square of 1.09. On their own k-mesh, these sums have 0.22 states per eV and atom at the Fermi level.", "The resistivity times λ is 47.8 × 10⁻¹⁶ Ω m² along a, 4000 along b and 9200 along c, with a harmonic mean of 141. A product of over 999 isn't given as a value, since it is only rough, and the k-mesh's noise can make it far too low.", "A plasma frequency under 0.2 eV may be mostly the k-mesh's noise.", "Its free electrons move almost only along one direction. Such a metal often opens a gap by a Peierls distortion, which needs a larger cell or less symmetry than the relaxation allows.", "The remaining notes are on the crystal's structure and ground state.", "Spin–orbit coupling takes the ground state's density of states at the Fermi level from 0.21 to 0.15 per eV per atom."]}, "run_times": {"this_property": ["r²SCAN+rVV10 single point with band energies, 5 runs (24 atoms, 60 k-points): from 30 s (bands at 24 k-points) to 2.2 min (bands at 320 k-points) on 16 vCPUs (AMD EPYC), summing to 6.7 min.", "BoltzTraP2, band interpolation and Boltzmann transport, 3 runs (24 atoms, 6 bands): from 2 s (24 irreducible k-points) to 3 s (120 irreducible k-points) on 4 vCPUs (AMD EPYC), summing to 8 s.", "Together these used 1.8 vCPU-hours."]}}